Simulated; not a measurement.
{"formula": "BiTe2", "space_group": "C2/m", "property": "effective masses", "method": {"name": "r²SCAN+rVV10 without spin–orbit coupling or phonons, as the bare bands' conductivity masses, averaged over each edge's carriers at 300 K", "program": "The DFT code and BoltzTraP2 26.3.1", "known_error": "In our tests on two lead chalcogenides, of whose gaps spin–orbit coupling takes much, masses without it were about four times the measured ones or more."}, "notes": ["The layers lie in the ab plane.", "A carrier's mass is the harmonic mean over directions.", "The distance to the next band is the least at one k-point, among the states within 0.1 eV of the edge.", "Coordinates of k are in the reciprocal axes of the conventional cell.", "The remaining notes are on the crystal's structure and ground state.", "Without spin–orbit coupling, the gap in r²SCAN+rVV10 of a compound of Pb, Bi or Po can be far wider than the real one, as it is in PbTe and Bi₂Te₃.", "With spin–orbit coupling a gap in r²SCAN+rVV10 is usually too narrow, so it needn't be nearer the real one than the gap without."], "caution": "Some of these results are doubtful; see the notes after them.", "structure": {"cell": {"a": 18.362, "b": 4.422, "c": 13.193, "beta": 128.14}, "sites": [["Bi", "4i", 0.1164, 0, 0.4045], ["Bi", "4i", 0.1969, 0, 0.0854], ["Te", "4i", 0.1542, 0, 0.8325], ["Te", "4i", 0.2954, 0, 0.6616], ["Te", "4i", 0.4082, 0, 0.4494], ["Te", "4i", 0.4624, 0, 0.0645]], "relaxed_in": "r²SCAN+rVV10", "starting_structure": "a guess, made by putting other elements into another crystal's structure, and relaxing or resizing it with learned potentials"}, "values": {"electron_mass_mₑ": 0.17, "electron_masses_by_direction_mₑ": {"at 22° from [101]": 0.6, "across that direction": 0.13}, "electron_mass_within_layers_mₑ": 0.14, "electron_density_of_states_mass_mₑ": 0.5, "effective_density_of_conduction_states_at_300_K_per_cm3": 8.8e+18, "conduction_bottom_at": "near k = (0.87, 0.26, −0.53)", "distance_to_the_next_conduction_band_eV": 0.08, "hole_mass_mₑ": 0.2, "hole_masses_by_direction_mₑ": {"along b": 0.11, "at 4° from a": 0.2, "at 4° from the normal to the ab plane": 1.1}, "hole_mass_within_layers_mₑ": 0.14, "hole_density_of_states_mass_mₑ": 0.41, "effective_density_of_valence_states_at_300_K_per_cm3": 6.6e+18, "valence_top_at": "near k = (0.99, 0.26, −0.52)", "distance_to_the_next_valence_band_eV": 0.15}, "ground_state": {"method": "r²SCAN+rVV10", "program": "dft", "energy_above_hull_meV_per_atom": 47, "magnetic_order": "none"}, "notes_on_the_results": {"notes": ["Spin–orbit coupling, which is left out, takes much of HSE06's gap, so the real masses may be far from these, and even several times lighter.", "Spin–orbit coupling may invert these bands, which would make these masses false.", "The remaining notes are on the crystal's structure and ground state.", "Learned potentials relaxed some other structures of this formula and put them higher, and DFT didn't calculate them, so one may still be lower."]}, "run_times": {"this_property": ["r²SCAN+rVV10 single point with band energies, 6 runs (12 atoms, 60 k-points): from 14 s (bands at 43 k-points) to 24 s (bands at 269 k-points) on 16 vCPUs (AMD EPYC), summing to 2.0 min.", "r²SCAN+rVV10 single point with band energies (12 atoms, 60 k-points, bands at 2 k-points): 13 s on 4 vCPUs (AMD EPYC).", "BoltzTraP2, band interpolation and Boltzmann transport (12 atoms, 4 bands, 750 irreducible k-points): 29 s on 4 vCPUs (AMD EPYC).", "Together these used 36 vCPU-minutes."]}}